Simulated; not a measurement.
{"material": "amorphous SnO₂", "defect": "O vacancy", "method": "These results are calculated by density functional theory, in the hybrid HSE06 unless a key names another functional. The film is modelled by 6 periodic cells, with no surface, which were chosen from 8 for a low energy and a wide gap. First the learned potential PET-MAD-S 1.6 quenched them from the melt at about 60 K/ps, with springs to keep hot anions from pairing. r²SCAN then aged each by keeping whichever of over 100 local disturbances lowered it, and r²SCAN+rVV10 relaxed it to zero stress. Plain r²SCAN then relaxed its atoms once more. Each site is a random O atom of a cell. The film only relaxes about the defect, and isn't melted or annealed with it. The search can move the defect by a bond or more, and to another place at each charge. Our plane-wave PAW DFT code relaxed each charge at fixed volume and spin, first in r²SCAN (500 eV) from distorted starts and from the neighbouring charges' structures, and then in HSE06 (450 eV) from the best of those, at the k-point (¼, ¼, ¼), with Γ too for the band edges. Spin–orbit coupling and zero-point motion are left out. Charged cells have Kumagai and Oba's correction, and vertical levels that of Gake et al., both in our own code, with the film's dielectric constants from perturbation theory in r²SCAN, at Γ in one to three of its cells.", "known_error": "In our tests, mostly on vacancies, H and main-group guests in oxides and nitrides, a site's thermodynamic level in HSE06 moved by 0.05 eV in VASP at the same structures (root mean square), by 0.2 in a cell four times as large, and by 0.2 with 60% more starts, which moved a mean of six sites by 0.1. Most hardly moved, and a few by 1 eV or more. Those starts moved HSE06's vertical levels by 0.4 eV, and formation energies in both HSE06 and r²SCAN by 0.2, apart from two sites in Si₃N₄. Where we compared them, HSE06's gaps of such cells lay from about 1.5 eV under measured ones (SiO₂ and AlN) to about 1 over (Nb₂O₅), so whether a level near an edge is in a real film's gap isn't settled.", "check_against_measurements": "In HSE06, eleven vertical levels in amorphous oxides were 0.9 eV from measured absorption, photoemission and detrapping energies (root mean square), which misses our bar of 0.6, though an absorption also has the attraction that these leave out. The error in a change was 1.2 eV, against 2.1 for predicting none. HSE06's thermodynamic levels in two silicate glasses failed against redox potentials in melts: under 80% of pairs were in order, and changes were worse than predicting none. A melt compensates each charge and these cells don't, and the errors follow the defect's charge, by about 1 eV for each unit.", "definitions": "A level is the Fermi level at which two relaxed charges are equal in energy, whatever barrier lies between them. A vertical level keeps the atoms of its first charge, and has no attraction between electron and hole. Each method's edges are its own highest filled and lowest empty levels of the same cell with nothing added. They can be tail states, and they and the film's own traps can lie on the miscoordinated atoms that a fast quench leaves. U is the level at which a charge gains an electron less that at which it loses one. It is given only at sites where every carrier is on or beside the defect, so its mean needn't be the difference of the mean levels. A carrier counts as spread if under about half of it lies in a sphere of 15 atoms' volume. So small a cell can't hold a shallow, hydrogen-like state. A state with no unpaired electron is spin-restricted. Each method has its own state of each charge, which is the lowest that it found, except that one with a spread carrier has to be 0.7 eV lower to count, and one with a carrier trapped elsewhere 0.5 eV. Charges that weren't tried can be lower, as the film itself can trap further carriers. A bond is any contact within 0.45 Å of the covalent radii's sum that no third atom bridges at over 80°. Formation energies have the Fermi level at the method's own valence edge, and exchange atoms with O₂ molecules. They leave out what the glass itself gained, where undoing the defect shows a gain. That as first relaxed is of the vacancy where it was made, with no search. An atom's spin or share is that in its Voronoi cell.", "charges_tried": ["+2", "+1", "0", "−1", "−2"], "site": "1 of 6", "place_angstrom": [2.49, 6.27, 7.48], "bonds_of_the_O_that_was_there_in_r2scan": "Sn at 2.05, Sn at 2.11, Sn at 2.39 Å", "the_host_cells_atoms_by_number_of_bonds_in_r2scan": {"O": {"2": 5, "3": 62, "4": 3}, "Sn": {"5": 4, "6": 29, "7": 2}}, "structure_before_relaxing_made_from_the_r2scan_host": {"lattice_angstrom": [[10.602, -0.053, 0.239], [-0.054, 11.12, -0.264], [0.242, -0.263, 10.924]], "positions_angstrom": {"O1": [1.65, 2.74, 5.68], "O2": [2.66, 5.49, 4.96], "O3": [7.41, 0.37, 5.89], "O4": [7.92, 1.94, 10.71], "O5": [7.89, 7.02, 9.37], "O6": [4.14, 10.23, 9.63], "O7": [2.91, 3.25, 3.35], "O8": [1.44, 6.96, 2.18], "O9": [3.65, 5.37, 1.95], "O10": [7.03, 9.07, 6.51], "O11": [3.47, 8.07, 3.47], "O12": [10.65, 2.33, 10.8], "O13": [3.92, 4.09, 7.29], "O14": [6.04, 5.16, 8.95], "O15": [4.78, 7.56, 8.81], "O16": [5.11, 10.48, 3.61], "O17": [9.92, 7.52, 5.98], "O18": [1.2, 3.6, 8.35], "O19": [5.1, 0.08, 7.73], "O20": [2.6, 2.43, 0.7], "O21": [1.76, 8.04, 5.67], "O22": [6.8, 9.24, 9.36], "O23": [4.66, 9.25, 1.39], "O24": [6.0, 4.23, 0.2], "O25": [6.29, 0.24, 0.86], "O26": [1.23, 9.69, 3.37], "O27": [10.28, 8.67, 0.26], "O28": [3.11, 0.75, 3.04], "O29": [4.24, 9.07, 6.22], "O30": [2.21, -0.26, 6.39], "O31": [0.73, 4.78, 10.64], "O32": [10.18, 0.69, 7.74], "O33": [8.98, 3.09, 8.54], "O34": [6.59, 1.6, 3.68], "O35": [6.72, 6.08, 1.84], "O36": [3.02, 1.63, 8.25], "O37": [5.17, 6.5, 6.67], "O38": [0.28, 1.32, 3.95], "O39": [4.67, 1.36, 5.63], "O40": [7.97, 6.03, 4.22], "O41": [9.54, 6.23, 1.57], "O42": [0.48, 0.4, 1.63], "O43": [7.64, 8.59, 0.93], "O44": [5.81, 3.66, 4.88], "O45": [5.17, 2.55, 1.91], "O46": [4.93, 7.05, 0.31], "O47": [6.6, 2.84, 7.31], "O48": [5.47, 1.95, 9.53], "O49": [8.61, 4.67, 10.46], "O50": [2.73, 6.84, 10.25], "O51": [7.82, 0.35, 8.64], "O52": [9.52, 8.58, 3.3], "O53": [3.47, 4.07, 9.98], "O54": [8.45, 3.22, 2.33], "O55": [9.6, 10.63, 10.35], "O56": [7.67, 5.95, 6.82], "O57": [8.22, 11.07, 2.39], "O58": [10.66, 5.15, 7.08], "O59": [10.64, 6.65, 9.26], "O60": [1.75, 9.07, 8.59], "O61": [0.66, 3.79, 2.19], "O62": [6.53, 8.31, 3.24], "O63": [2.26, 9.52, 0.71], "O64": [1.62, 0.42, 9.66], "O65": [8.85, 3.56, 5.44], "O66": [9.93, 10.46, 5.32], "O67": [9.52, 8.97, 8.14], "O68": [0.2, 5.81, 4.02], "O69": [4.99, 6.31, 4.19], "Sn70": [1.95, 5.13, 3.09], "Sn71": [6.92, 5.88, 10.75], "Sn72": [9.34, 5.52, 5.63], "Sn73": [7.15, 1.9, 1.73], "Sn74": [8.64, 10.34, 6.86], "Sn75": [3.64, 7.3, 5.5], "Sn76": [6.51, 9.97, 2.09], "Sn77": [0.96, 10.14, 10.61], "Sn78": [3.13, 9.88, 2.65], "Sn79": [7.07, 3.28, 9.33], "Sn80": [10.19, 4.69, 9.04], "Sn81": [4.15, 3.81, 0.77], "Sn82": [4.93, 7.07, 2.36], "Sn83": [4.71, 2.22, 7.49], "Sn84": [6.59, 7.56, 7.84], "Sn85": [0.79, 0.98, 5.91], "Sn86": [2.92, 10.64, 7.94], "Sn87": [4.02, 8.39, 10.51], "Sn88": [3.98, 5.65, 8.75], "Sn89": [5.54, 10.44, 5.61], "Sn90": [6.33, 5.49, 5.34], "Sn91": [4.56, 2.13, 3.8], "Sn92": [0.55, 7.86, 4.03], "Sn93": [9.67, 4.19, 1.18], "Sn94": [8.71, 8.8, 10.06], "Sn95": [9.99, 10.62, 3.24], "Sn96": [6.08, -0.03, 9.67], "Sn97": [1.54, 1.96, 2.46], "Sn98": [2.0, 2.49, 9.81], "Sn99": [9.46, 1.25, 9.55], "Sn100": [8.16, 7.27, 2.6], "Sn101": [7.34, 2.36, 5.42], "Sn102": [0.69, 6.99, 0.25], "Sn103": [2.0, 4.42, 6.6], "Sn104": [0.64, 7.77, 7.4]}}, "gap_in_hse06_ev": 2.41, "gap_in_r2scan_ev": 1.31, "levels": [{"charges": "+2/+1", "above_valence_edge_in_hse06_ev": 2.71, "below_conduction_edge_in_hse06_ev": -0.29, "notes_on_hse06": ["Here it lies above the conduction edge, so charge +1 is at best metastable."]}, {"charges": "+1/0", "above_valence_edge_in_hse06_ev": 2.27, "below_conduction_edge_in_hse06_ev": 0.15, "notes_on_hse06": ["Here neither charge is the lowest anywhere in the gap."]}, {"charges": "0/−1", "above_valence_edge_in_hse06_ev": null, "below_conduction_edge_in_hse06_ev": null, "notes_on_hse06": ["Here there is no value, as a carrier is spread over the cell at charge −1."]}, {"charges": "−1/−2", "above_valence_edge_in_hse06_ev": null, "below_conduction_edge_in_hse06_ev": null, "notes_on_hse06": ["Here there is no value, as a carrier is spread over the cell at charge −1 and −2."]}, {"charges": "+2/0", "above_valence_edge_in_hse06_ev": 2.49, "below_conduction_edge_in_hse06_ev": -0.07, "above_valence_edge_in_r2scan_ev": 1.65, "notes_on_hse06": ["Here it lies above the conduction edge, so charge 0 is at best metastable."]}], "vertical_levels": [{"from_charge": "+1", "to_charge": "+2", "above_valence_edge_in_hse06_ev": 1.52, "below_conduction_edge_in_hse06_ev": 0.89}, {"from_charge": "+1", "to_charge": "0", "above_valence_edge_in_hse06_ev": 2.94, "below_conduction_edge_in_hse06_ev": -0.53, "notes_on_hse06": ["Here it lies within the conduction band."]}, {"from_charge": "0", "to_charge": "+1", "above_valence_edge_in_hse06_ev": 1.12, "below_conduction_edge_in_hse06_ev": 1.29}], "u_by_charge_in_hse06_ev": {"+1": -0.44}, "neutral_formation_energy_as_first_relaxed_in_hse06_ev": 3.23, "neutral_formation_energy_as_first_relaxed_in_r2scan_ev": 3.51, "gained_by_the_glass_itself_in_hse06_ev": 0.04, "states_in_hse06": [{"charge": "+2", "unpaired_electrons": 0, "lowest_of_the_charges_tried_at_fermi_levels": "throughout the gap", "formation_energy_in_hse06_ev": -2.62, "formation_energy_in_r2scan_ev": -0.75, "correction_included_in_hse06_ev": 0.34, "O_atoms_that_moved_over_1.2_angstrom_and_may_have_moved_the_defect": 2, "unpaired_electrons_tried_in_either_method": [0], "starts": {"HSE06": 2, "r²SCAN": 7}, "largest_force_ev_per_angstrom": 0.013, "relaxed_positions_of_atoms_that_moved_over_0.15_angstrom": {"O1": [1.25, 2.84, 5.66], "O4": [7.63, 1.81, 10.55], "O6": [4.23, 10.05, 9.51], "O7": [2.77, 3.23, 3.48], "O12": [10.42, 2.35, 10.86], "O13": [2.36, 6.11, 7.57], "O18": [1.03, 3.47, 8.36], "O20": [2.47, 2.68, 0.83], "O27": [10.45, 8.79, 0.15], "O30": [2.59, 0.58, 6.94], "O33": [8.77, 3.11, 8.53], "O34": [6.5, 1.61, 3.55], "O36": [3.63, 3.72, 7.34], "O37": [4.96, 6.21, 6.68], "O39": [4.8, 1.26, 5.51], "O43": [7.76, 8.69, 0.96], "O44": [5.55, 3.63, 4.81], "O45": [5.0, 2.61, 1.84], "O47": [6.31, 2.67, 7.26], "O48": [5.17, 1.82, 9.42], "O54": [8.3, 3.28, 2.26], "O55": [9.71, 10.7, 10.23], "O56": [7.57, 6.22, 6.79], "O57": [8.28, 11.03, 2.55], "O58": [10.48, 5.12, 7.1], "O60": [1.69, 9.14, 8.43], "O61": [0.53, 3.8, 2.3], "O63": [2.36, 9.66, 0.65], "O64": [1.92, 0.71, 9.67], "O65": [8.1, 3.96, 5.53], "O66": [10.11, 10.41, 5.44], "Sn72": [9.27, 5.69, 5.64], "Sn73": [6.94, 2.08, 1.61], "Sn77": [1.09, 10.36, 10.53], "Sn79": [6.81, 3.17, 9.17], "Sn81": [4.07, 3.96, 0.74], "Sn83": [4.43, 1.92, 7.39], "Sn86": [3.24, 10.09, 7.7], "Sn88": [4.04, 5.58, 8.56], "Sn89": [5.66, 10.38, 5.5], "Sn98": [1.77, 2.73, 10.04], "Sn101": [7.05, 2.3, 5.38], "Sn103": [1.84, 4.4, 6.6]}}, {"charge": "+1", "unpaired_electrons": 1, "carriers": "on or beside the defect", "formation_energy_in_hse06_ev": 0.09, "correction_included_in_hse06_ev": 0.07, "O_atoms_that_moved_over_1.2_angstrom_and_may_have_moved_the_defect": 2, "atoms_with_most_spin": [{"atom": "Sn83", "spin": 0.32, "from_where_the_vacancy_was_made_angstrom": 4.7, "bonds": "O at 2.03, O at 2.05, O at 2.09, O at 2.14, O at 2.26 Å"}, {"atom": "O36", "spin": 0.12, "from_where_the_vacancy_was_made_angstrom": 2.7, "bonds": "Sn at 2.04, Sn at 2.05, Sn at 2.13 Å"}], "other_minima": [{"uncorrected_energy_over_this_in_hse06_ev": -0.06, "unpaired_electrons": 1, "carriers": "some spread over the cell"}], "unpaired_electrons_tried_in_either_method": [1], "starts": {"HSE06": 5, "r²SCAN": 25}, "largest_force_ev_per_angstrom": 0.03, "relaxed_positions_of_atoms_that_moved_over_0.15_angstrom": {"O1": [1.37, 2.81, 5.66], "O6": [4.21, 10.05, 9.57], "O13": [2.38, 6.23, 7.5], "O20": [2.53, 2.56, 0.77], "O27": [10.41, 8.73, 0.16], "O30": [2.44, 0.29, 6.65], "O36": [3.73, 3.99, 7.29], "O37": [5.08, 6.38, 6.7], "O44": [5.56, 3.66, 4.87], "O47": [6.33, 2.73, 7.37], "O48": [5.3, 1.84, 9.6], "O55": [9.74, 10.67, 10.22], "O56": [7.62, 6.18, 6.81], "O58": [10.52, 5.08, 7.08], "O64": [2.01, 0.56, 9.55], "O65": [8.12, 3.95, 5.52], "Sn73": [7.04, 2.0, 1.7], "Sn77": [1.09, 10.26, 10.5], "Sn79": [6.9, 3.19, 9.28], "Sn83": [4.41, 2.07, 7.53], "Sn86": [3.13, 10.24, 7.79], "Sn98": [1.89, 2.61, 9.93], "Sn101": [7.02, 2.32, 5.48]}}, {"charge": "0", "unpaired_electrons": 0, "carriers": "on or beside the defect", "formation_energy_in_hse06_ev": 2.35, "formation_energy_in_r2scan_ev": 2.55, "O_atoms_that_moved_over_1.2_angstrom_and_may_have_moved_the_defect": 2, "shortest_new_or_shortened_unbridged_contacts_between_the_films_cations": ["Sn83–Sn98 at 3.01 Å"], "other_minima": [{"uncorrected_energy_over_this_in_hse06_ev": 0.92, "unpaired_electrons": 0}, {"uncorrected_energy_over_this_in_hse06_ev": 0.98, "unpaired_electrons": 2, "carriers": "some away from the defect"}], "unpaired_electrons_tried_in_either_method": [0, 2], "starts": {"HSE06": 4, "r²SCAN": 30}, "largest_force_ev_per_angstrom": 0.017, "relaxed_positions_of_atoms_that_moved_over_0.15_angstrom": {"O1": [1.71, 2.65, 5.8], "O6": [4.2, 10.04, 9.61], "O13": [2.4, 6.31, 7.43], "O30": [2.35, -0.04, 6.52], "O33": [8.82, 3.09, 8.53], "O36": [3.78, 4.14, 7.26], "O44": [5.49, 3.68, 4.91], "O47": [6.22, 2.7, 7.45], "O48": [5.36, 1.82, 9.76], "O55": [9.72, 10.65, 10.24], "O56": [7.65, 6.18, 6.81], "O58": [10.52, 4.96, 6.99], "O64": [1.99, 0.39, 9.51], "O65": [8.05, 3.94, 5.54], "Sn73": [7.04, 2.02, 1.75], "Sn77": [1.06, 10.2, 10.51], "Sn79": [6.9, 3.16, 9.32], "Sn83": [4.24, 2.12, 7.63], "Sn86": [3.1, 10.23, 7.83], "Sn101": [6.91, 2.33, 5.57]}}, {"charge": "−1", "unpaired_electrons": 1, "carriers": "some spread over the cell", "O_atoms_that_moved_over_1.2_angstrom_and_may_have_moved_the_defect": 2, "shortest_new_or_shortened_unbridged_contacts_between_the_films_cations": ["Sn83–Sn98 at 2.99 Å"], "atoms_with_most_spin": [{"atom": "Sn83", "spin": 0.03, "from_where_the_vacancy_was_made_angstrom": 4.5, "bonds": "O at 2.07, O at 2.11, O at 2.15, O at 2.24, O at 2.46, Sn at 2.99 Å"}], "other_minima": [{"uncorrected_energy_over_this_in_hse06_ev": 0.08, "unpaired_electrons": 1}], "unpaired_electrons_tried_in_either_method": [1], "starts": {"HSE06": 4, "r²SCAN": 28}, "largest_force_ev_per_angstrom": 0.03, "relaxed_positions_of_atoms_that_moved_over_0.15_angstrom": {"O1": [1.75, 2.64, 5.81], "O6": [4.2, 10.05, 9.63], "O13": [2.4, 6.31, 7.43], "O30": [2.35, -0.06, 6.52], "O33": [8.82, 3.08, 8.53], "O36": [3.79, 4.15, 7.25], "O43": [7.74, 8.7, 0.97], "O44": [5.49, 3.68, 4.92], "O47": [6.21, 2.69, 7.46], "O48": [5.36, 1.83, 9.79], "O55": [9.73, 10.65, 10.24], "O56": [7.66, 6.18, 6.82], "O58": [10.52, 4.95, 6.98], "O64": [1.98, 0.39, 9.5], "O65": [8.06, 3.94, 5.54], "Sn77": [1.07, 10.19, 10.51], "Sn79": [6.9, 3.16, 9.33], "Sn83": [4.22, 2.12, 7.62], "Sn86": [3.11, 10.22, 7.84], "Sn101": [6.92, 2.33, 5.59]}}, {"charge": "−2", "unpaired_electrons": 0, "carriers": "some spread over the cell", "O_atoms_that_moved_over_1.2_angstrom_and_may_have_moved_the_defect": 2, "shortest_new_or_shortened_unbridged_contacts_between_the_films_cations": ["Sn83–Sn98 at 2.96 Å"], "other_minima": [{"uncorrected_energy_over_this_in_hse06_ev": 0.06, "unpaired_electrons": 0}], "unpaired_electrons_tried_in_either_method": [0], "starts": {"HSE06": 2, "r²SCAN": 27}, "largest_force_ev_per_angstrom": 0.042, "relaxed_positions_of_atoms_that_moved_over_0.15_angstrom": {"O1": [1.77, 2.63, 5.81], "O6": [4.2, 10.05, 9.63], "O13": [2.4, 6.31, 7.43], "O30": [2.35, -0.06, 6.52], "O33": [8.82, 3.08, 8.52], "O36": [3.8, 4.15, 7.24], "O44": [5.5, 3.67, 4.93], "O47": [6.2, 2.68, 7.47], "O48": [5.37, 1.83, 9.81], "O55": [9.73, 10.65, 10.24], "O56": [7.66, 6.17, 6.82], "O58": [10.53, 4.94, 6.98], "O64": [1.97, 0.38, 9.49], "O65": [8.07, 3.93, 5.54], "Sn77": [1.07, 10.19, 10.5], "Sn79": [6.9, 3.15, 9.33], "Sn83": [4.21, 2.12, 7.61], "Sn86": [3.11, 10.22, 7.84], "Sn98": [2.11, 2.45, 9.68], "Sn101": [6.93, 2.32, 5.6]}}]}